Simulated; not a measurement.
{"formula": "MgAlVS4", "space_group": "Imma", "property": "altermagnetism and spin splitting", "method": {"name": "r²SCAN", "program": "dft", "known_error": "Its classing of a given order agreed with a second analysis for all 137 antiferromagnets in our tests, so it is as sure as the calculated order and structure."}, "notes": ["The remaining notes are on the crystal's structure and ground state.", "r²SCAN can choose the wrong magnetic order, or give one to a crystal that really has none."], "caution": "The crystal's structure or ground state is in some doubt; see the notes after the results.", "values": {"is_altermagnet": false, "largest_spin_moment_within_a_sphere_μB": 1.74, "best_other_order_less_best_altermagnet_meV_per_magnetic_atom": -3.7}, "structure": {"cell": {"a": 7.127, "b": 7.147, "c": 10.489}, "sites": [["Mg", "4e", 0, 0.25, 0.6221], ["Al", "4a", 0, 0, 0], ["V", "4c", 0.25, 0.25, 0.25], ["S", "8h", 0, 0.0161, 0.2329], ["S", "8i", 0.2269, 0.25, 0.0132]], "relaxed_in": "r²SCAN", "starting_structure": "a calculated one from the Alexandria database"}, "ground_state": {"method": "r²SCAN", "program": "dft", "energy_above_hull_meV_per_atom": 38, "magnetic_order": "antiferromagnetic"}, "notes_on_the_results": {"notes": ["In the calculated order, spins are parallel out to 3.56 Å, and opposed in all of the V–V pairs at 6.35 Å and in none at 7.13 Å. The real crystal's pattern can be another.", "It isn't an altermagnet, since a translation takes one spin's atoms to the other's, which makes the two spins' bands the same at every k-point. Of the orders that were searched, the best altermagnet lies 3.7 meV per V higher. That compares the best order of each sort on the structure and k-points of the search's rougher runs, and so leaves out what each gains by relaxing.", "The remaining notes are on the crystal's structure and ground state.", "In rougher runs, whose k-points may differ, another magnetic order lies only 3.7 meV per V above the one that is given, and has a gap in r²SCAN that is about 0.3 eV wider.", "Calculated moments can open a gap as narrow as this crystal's in one that is really a metal, as r²SCAN's do in TaSe₂, though a real gap may also be wider."]}}